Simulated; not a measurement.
{"formula": "C18H26Lu2N2O20", "space_group": "P-1", "property": "band gap under pressure", "method": {"name": "r²SCAN+rVV10, from cells of slightly less and more volume with the shape and atoms relaxed, at 0 K", "program": "dft", "known_error": "In our tests of r²SCAN on nine mostly stiff crystals without moments, the gap's dE/d ln V was on average 1.0 eV from the measured one and its dE/dP 7 meV per GPa, though a soft crystal's error per GPa can be many times that."}, "notes": ["Its molecules, chains or layers are only weakly bound to one another, so the modulus, and any slope per GPa, is rough.", "The remaining notes are on the crystal's structure and ground state.", "The gap in r²SCAN+rVV10 is typically 20 to 30% too narrow, by our tests."], "caution": "Some of these results are doubtful; see the notes after them.", "structure": {"cell": {"a": 5.252, "b": 8.596, "c": 15.175, "alpha": 107.32, "beta": 90.91, "gamma": 95.08}, "sites": [["N", "2i", 0.153, 0.1427, 0.3903], ["H", "2i", 0.0529, 0.0192, 0.644], ["H", "2i", 0.0363, 0.9032, 0.8976], ["H", "2i", 0.0867, 0.2216, 0.2767], ["H", "2i", 0.3197, 0.1422, 0.6529], ["H", "2i", 0.1361, 0.7429, 0.9036], ["H", "2i", 0.2832, 0.8752, 0.1552], ["H", "2i", 0.2598, 0.9545, 0.0273], ["H", "2i", 0.2078, 0.5811, 0.5672], ["H", "2i", 0.2441, 0.0847, 0.5083], ["H", "2i", 0.4867, 0.7617, 0.1736], ["H", "2i", 0.3439, 0.6485, 0.0311], ["H", "2i", 0.4569, 0.069, 0.1024], ["H", "2i", 0.4317, 0.3825, 0.0564], ["Lu", "2i", 0.0584, 0.6474, 0.2578], ["C", "2i", 0.2199, 0.2303, 0.3338], ["C", "2i", 0.2264, 0.4662, 0.9067], ["C", "2i", 0.306, 0.7238, 0.4312], ["C", "2i", 0.3078, 0.1556, 0.4631], ["C", "2i", 0.3865, 0.6596, 0.5791], ["C", "2i", 0.4501, 0.3292, 0.3458], ["C", "2i", 0.431, 0.555, 0.9787], ["C", "2i", 0.4616, 0.7453, 0.5176], ["C", "2i", 0.5143, 0.4289, 0.2824], ["O", "2i", 0.0406, 0.5419, 0.8924], ["O", "2i", 0.1017, 0.6312, 0.4144], ["O", "2i", 0.1408, 0.1335, 0.6707], ["O", "2i", 0.1926, 0.8589, 0.9107], ["O", "2i", 0.2846, 1.0124, 0.0942], ["O", "2i", 0.2406, 0.3211, 0.8555], ["O", "2i", 0.3144, 0.7971, 0.1896], ["O", "2i", 0.3344, 0.4614, 0.2368], ["O", "2i", 0.2552, 0.5233, 0.7206], ["O", "2i", 0.3856, 0.7946, 0.3725]], "relaxed_in": "r²SCAN+rVV10", "starting_structure": "a measured one from the Crystallography Open Database"}, "values": {"gap_slope_with_pressure_meV_per_GPa": -71.1, "gap_slope_with_log_volume_eV": 0.86, "least_direct_gap_slope_with_log_volume_eV": 0.76, "hydrostatic_bulk_modulus_GPa": 12.1}, "ground_state": {"method": "r²SCAN+rVV10", "program": "dft", "energy_above_hull_meV_per_atom": 116, "band_gap_eV": 3.69, "magnetic_order": "none"}, "notes_on_the_results": {"notes": ["With 2% less and more volume (steps of 0.02 in ln V), and the shape and atoms relaxed, the pressure changes by +0.28 and −0.21 GPa, which is a bulk modulus of 12.1 GPa. Each 1% of volume changes a by 0.10%, b by 0.43% and c by 0.25%, and the angles too.", "The r²SCAN+rVV10 gap changes by −15 meV when squeezed and by +20 meV when stretched, so dE/d ln V is 0.86 eV and dE/dP is −71.1 meV per GPa.", "The least direct gap changes by −13 meV when squeezed and by +17 meV when stretched, so its dE/d ln V is 0.76 eV and its dE/dP is −62.7 meV per GPa.", "A slope of under 1 eV in the volume is within the method's error, so even its sign is unsure.", "The remaining notes are on the crystal's structure and ground state.", "Its volume ends 9% smaller than in the measured structure from which it began. The calculation leaves out thermal and zero-point expansion."]}, "run_times": {"this_property": ["r²SCAN+rVV10 relaxation in a fixed cell, 11 runs (68 atoms, 64 k-points): from 53 s (1 step) to 5.0 min (11 steps) on 16 vCPUs, summing to 31 min.", "r²SCAN+rVV10 single point with band energies, 3 runs (68 atoms, 24 k-points, bands at 53 k-points): 36 to 51 s each on 16 vCPUs (Intel Xeon), summing to 2.1 min.", "Together these used 8.9 vCPU-hours."]}}